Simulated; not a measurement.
{"formula": "ZrSiO4", "space_group": "I4_1/amd", "property": "a dopant's or impurity's charge states, levels and formation energy", "of": {"defect": "Y on Zr's site"}, "series": ["Guests on Zr's site in ZrSiO4 (I4_1/amd)", "Y on Zr's site in different crystals"], "results": {"r²SCAN": {"method": {"name": "r²SCAN supercell at one k-point, searched from several starting structures in PBEsol, corrected for its size, and set against HSE06's band edges, with the energies of the states that are stable or nearly so from a larger supercell of 252 atoms", "program": "VASP 6.6.1 for the supercells and the alignment of the band edges, and our DFT code for the host's permittivities, gap in HSE06 and competing phases, with our own scripts for the search, the relaxations and the size correction", "known_error": "As it's run here, 23 levels of single acceptors were 0.20 eV from measured ones on average, or 48% of their mean depth, and mostly too deep. It gave no value for 1 more, which may be the harder ones. The tests of the method as it's run here weren't blind: the calculation, and our rules for which values count, were refined after results on those cases had been seen, though nothing was fitted to them. With earlier builds and no larger supercell, a blind test missed our pass mark on 15 acceptors, whose depths were 0.20 eV from measured ones on average (75% of the mean depth), and mostly too large. Localised holes have come out as much as 0.8 eV too deep, which for Zn in Ga₂O₃ was 108% of the measured depth. Formation energies were checked only for 8 interstitial 3d metals in Si, and were 0.43 eV (16%) from measured ones on average, and mostly too low.", "formation_energies": "They are VASP's, all lowered by 0.03 eV, which is our DFT code's difference from it on single points at a charge of −1, each with its own elements. That is because VASP's PAW files here are lighter."}, "values": {"host_band_gap_in_HSE06_eV": 6.45, "stable_charges": [0, -1], "further_charges_may_be_stable": true, "transition_levels": [{"charges": "0/-1", "rests_on": "the carrier's orbital in the distorted cell without it, which avoids self-interaction", "above_valence_band_eV": 0.81, "below_conduction_band_eV": 5.64, "kind": "hole localised at the defect"}], "formation_energy_with_fermi_level_at_valence_band_top_eV": {"+1": 2.35, "0": 2.12, "-1": 2.93}, "formation_energy_with_fermi_level_in_mid_gap_eV": -0.29, "growth_for_these_energies": {"favours_the_defect": "most", "chemical_potentials_from_elements_at_0_K_eV": {"Y": -8.33, "Zr": -9.04}, "in_equilibrium_with": ["O₂ gas at 1000 K and 1 bar", "solid Y₂Si₂O₇ from the Materials Project"]}, "unpaired_electrons": {"0": 1, "-1": 0}, "capture_of_a_carrier": {"charge_before": 0, "captures": "electron", "zero_phonon_line_eV": 5.64, "relaxation_energy_eV": 1.05, "mean_phonon_energy_meV": 75, "huang_rhys_factor": 13.9, "classical_barrier_to_nonradiative_capture_eV": 5.04, "emission_peak_if_radiative_eV": 4.59, "emission_width_at_300_K_eV": 0.7}}, "bader_charges": {"method": "Bader's partition of r²SCAN's density in our DFT code, on VASP's structures and spins, in units of e. They are usually much smaller than formal charges.", "by_the_cell's_charge": {"−1": {"guest": 2.3, "atom_that_it_replaces": 2.77, "nearest_neighbours": [{"element": "O", "count": 8, "mean_charge": -1.55, "in_the_perfect_crystal": -1.52}]}}}, "second_code": {"method": "Our DFT code repeated the stable states in r²SCAN as single points on VASP's structures and spins, with its own PAW files and its own energies of the elements. It then searched each for a lower electronic state, with the spin free and the atoms held. The structures, the band edges, any change in a larger supercell and any hydrogen-like estimate are taken from the first calculation, so those aren't checked. For a localised carrier only the closed shell at its structure was repeated, since its energy is taken from that.", "levels_above_valence_band": {"(0/−1)": {"VASP_eV": 0.81, "dft_eV": 0.81, "difference_as_percent_of_the_gap": 0.0}}, "formation_energy_from_the_elements_in_mid_gap": {"VASP_eV": 0.45, "dft_eV": 0.42, "difference_as_percent": -5.8}, "search_by_charge": {"−1": "It found no state more than 0.05 eV lower."}}}, "HSE06": {"method": {"name": "HSE06 supercell at one k-point, with the atoms relaxed from where r²SCAN left them after a search in PBEsol, and corrected for its size, with r²SCAN's changes of energy in a larger supercell of 252 atoms", "program": "Our DFT code, after the semilocal runs in VASP 6.6.1, with our own scripts for the search, the relaxations and the size correction", "known_error": "As it's run here, 22 levels of single acceptors were 0.12 eV from measured ones on average, or 29% of their mean depth. It gave no value for 2 more, which may be the harder ones. The tests of the method as it's run here weren't blind: the calculation, and our rules for which values count, were refined after results on those cases had been seen, though nothing was fitted to them. It usually binds a localised hole less deeply than the study in r²SCAN does."}, "values": {"host_band_gap_eV": 6.46, "stable_charges": [1, -1], "further_charges_may_be_stable": true, "transition_levels": [{"charges": "+1/-1", "above_valence_band_eV": 0.4, "below_conduction_band_eV": 6.05}]}}, "DD-RSH-CAM": {"method": {"name": "DD-RSH-CAM supercell at one k-point, with the atoms relaxed from where r²SCAN left them after a search in PBEsol, and corrected for its size, with r²SCAN's changes of energy in a larger supercell of 252 atoms", "program": "Our DFT code, after the semilocal runs in VASP 6.6.1, with our own scripts for the search, the relaxations and the size correction", "known_error": "As it's run here, 20 levels of single acceptors were 0.53 eV from measured ones on average, or 122% of their mean depth, and mostly too deep. We count that as a miss. It gave no value for 4 more, which may be the harder ones. The tests of the method as it's run here weren't blind: the calculation, and our rules for which values count, were refined after results on those cases had been seen, though nothing was fitted to them. Localised holes have come out over 1 eV too deep, which for Li in MgO is over 150% of the measured depth."}, "values": {"host_band_gap_eV": 8.0, "stable_charges": [1, 0, -1], "further_charges_may_be_stable": true, "transition_levels": [{"charges": "+1/0", "above_valence_band_eV": 1.38, "below_conduction_band_eV": 6.62}, {"charges": "0/-1", "above_valence_band_eV": 1.44, "below_conduction_band_eV": 6.56}], "capture_of_a_carrier": {"charge_before": 0, "captures": "electron", "zero_phonon_line_eV": 6.56, "relaxation_energy_eV": 1.44, "mean_phonon_energy_meV": 78, "huang_rhys_factor": 18.6, "classical_barrier_to_nonradiative_capture_eV": 4.54, "emission_peak_if_radiative_eV": 5.12, "emission_width_at_300_K_eV": 0.83}}}}, "formation_energy_from_the_elements_in_mid_gap": {"about": "The guest comes from its element at 0 K, and any atom that it replaces returns to its own, so no compound limits their chemical potentials. The Fermi level is in the middle of HSE06's gap, and each method has its own lowest charge there. The elements have r²SCAN's structures and magnetic orders in each method, but for weak moments and moves worth under 0.05 eV, and any change that r²SCAN found in a larger supercell is added in each. Unless it's noted otherwise, the r²SCAN and rev-vdW-DF2 values are VASP's, shifted by our DFT code's difference from it on single points in r²SCAN. The HSE06 value comes from the same code and supercells as its levels, with no dispersion forces. The rev-vdW-DF2 value comes from single points in VASP on r²SCAN's structures and spins, at each charge within 0.5 eV of the lowest in r²SCAN. HSE06's and rev-vdW-DF2's formation energies haven't been checked against measurements. HSE06's value rests on elemental Y and Zr, and a hybrid is poorly suited to a metal with partly filled d bands.", "r²SCAN": {"program": "VASP, shifted towards our DFT code", "charge": -1, "energy_eV": 0.42}, "HSE06": {"program": "our DFT code", "charge": -1, "energy_eV": 0.34, "by_charge_with_fermi_level_at_valence_band_top_eV": {"+1": 2.77, "−1": 3.57}}, "rev-vdW-DF2": {"program": "VASP, shifted towards our DFT code", "charge": -1, "energy_eV": 0.35}, "agreement": {"on_the_sign": "they agree", "spread_eV": 0.08, "spread_as_percent_of_the_mean_size": 22}}, "explaining_quantities": {"about": "These are for the first supercell, and the charges that came out stable, except those whose energy is only an estimate. Each functional relaxes from the last one's structure, and stops once it's predicted to gain under 8 meV more (16 in r²SCAN, after its first step), so distances may be a few hundredths of an Å off its own minimum, or still the last one's. One k-point can split bonds that should be equal, by as much as 6% for a soft centre in a narrow gap, and so a splitting of that size doesn't show a real distortion. A guest's move off its site may be false too. Orbitals are Kohn–Sham ones at the supercell's one k-point, which misses the band edges, and count from that functional's own valence-band top with no correction for the cell's charge, so they aren't transition levels. The nearest atoms needn't all be bonded.", "host_band_edges_on_r²SCAN's_structure_with_the_mean_potentials_aligned": {"r²SCAN": {"valence_band_top_eV": 0.0, "conduction_band_bottom_eV": 5.23}, "HSE06": {"valence_band_top_eV": -0.82, "conduction_band_bottom_eV": 5.63}}, "host_static_permittivity_in_r²SCAN_principal_values": [11.9, 12.6, 12.6], "r²SCAN": {"moments_and_shares": "within VASP's atomic spheres", "nearest_atoms_of_the_replaced_atom_Å": {"O": [2.13, 2.13, 2.13, 2.13, 2.28, 2.28, 2.28, 2.28]}, "by_charge": {"0": {"nearest_atoms_Å": {"O": [2.16, 2.22, 2.22, 2.32, 2.33, 2.38, 2.38, 2.41]}, "guest_off_its_site_Å": 0.09, "largest_move_of_a_host_atom_Å": 0.17, "percent_of_the_trapped_carrier_on_the_guest": 1}, "-1": {"no_atom_moved_in_this_functional": true, "nearest_atoms_Å": {"O": [2.22, 2.22, 2.22, 2.22, 2.38, 2.38, 2.38, 2.38]}, "guest_off_its_site_Å": 0.0, "largest_move_of_a_host_atom_Å": 0.11, "the_cell's_moment_μB": 0, "highest_filled_orbital": {"eV": 0.02, "percent_on_the_guest": 0}, "lowest_empty_orbital": {"eV": 5.25, "percent_on_the_guest": 0}}}}, "HSE06": {"moments_and_shares": "Hirshfeld's and Voronoi's, in our DFT code", "nearest_atoms_of_the_replaced_atom_Å": {"O": [2.14, 2.14, 2.14, 2.14, 2.27, 2.27, 2.27, 2.27]}, "by_charge": {"+1": {"nearest_atoms_Å": {"O": [2.14, 2.16, 2.25, 2.26, 2.27, 2.35, 2.41, 2.48]}, "guest_off_its_site_Å": 0.21, "largest_move_of_a_host_atom_Å": 0.91, "the_cell's_moment_μB": 0, "highest_filled_orbital": {"eV": -0.02, "percent_on_the_guest": 0}, "lowest_empty_orbital": {"percent_on_the_guest": 0}}, "-1": {"nearest_atoms_Å": {"O": [2.23, 2.23, 2.23, 2.23, 2.38, 2.38, 2.38, 2.38]}, "guest_off_its_site_Å": 0.0, "largest_move_of_a_host_atom_Å": 0.11, "the_cell's_moment_μB": 0, "highest_filled_orbital": {"eV": 0.0, "percent_on_the_guest": 0}, "lowest_empty_orbital": {"eV": 6.46, "percent_on_the_guest": 0}}}}, "DD-RSH-CAM": {"moments_and_shares": "Hirshfeld's and Voronoi's, in our DFT code", "nearest_atoms_of_the_replaced_atom_Å": {"O": [2.14, 2.14, 2.14, 2.14, 2.27, 2.27, 2.27, 2.27]}, "by_charge": {"+1": {"nearest_atoms_Å": {"O": [2.14, 2.17, 2.24, 2.27, 2.29, 2.35, 2.42, 2.48]}, "guest_off_its_site_Å": 0.22, "largest_move_of_a_host_atom_Å": 0.93, "the_cell's_moment_μB": 0, "highest_filled_orbital": {"eV": -0.03, "percent_on_the_guest": 0}, "lowest_empty_orbital": {"eV": 7.05, "percent_on_the_guest": 1}}, "0": {"nearest_atoms_Å": {"O": [2.16, 2.23, 2.23, 2.32, 2.34, 2.37, 2.37, 2.4]}, "guest_off_its_site_Å": 0.11, "largest_move_of_a_host_atom_Å": 0.21, "the_cell's_moment_μB": 1, "moment_on_the_guest_μB": 0.01, "highest_filled_orbital": {"eV": -0.03, "percent_on_the_guest": 0}, "lowest_empty_orbital": {"eV": 3.28, "percent_on_the_guest": 1}}, "-1": {"nearest_atoms_Å": {"O": [2.24, 2.24, 2.24, 2.24, 2.38, 2.38, 2.38, 2.38]}, "guest_off_its_site_Å": 0.0, "largest_move_of_a_host_atom_Å": 0.11, "the_cell's_moment_μB": 0, "highest_filled_orbital": {"eV": 0.01, "percent_on_the_guest": 0}, "lowest_empty_orbital": {"eV": 7.98, "percent_on_the_guest": 0}}}}}, "structure": {"host": {"relaxed_in": "r²SCAN", "relaxed_by": "our DFT code", "origin_choice": 2, "cell": {"a": 6.623, "c": 5.988}, "sites": [["Zr", "4a", 0, 0.75, 0.125], ["Si", "4b", 0, 0.25, 0.375], ["O", "16h", 0, 0.066, 0.1958]], "starting_structure": "a measured one from the Crystallography Open Database"}, "defect_in_r²SCAN": {"supercell_vectors_Å": [[6.623, -6.623, 5.988], [6.623, 6.623, 5.988], [-6.623, -6.623, 5.988]], "the_16_nearest_atoms_from_the_guest_by_charge_Å": {"0": [["O", 0.0, -2.12, 0.41], ["O", 2.18, 0.12, -0.4], ["O", -2.18, 0.12, -0.4], ["O", 0.0, 2.26, 0.51], ["O", 0.0, -1.17, -2.02], ["O", 1.26, 0.1, 2.01], ["O", -1.26, 0.1, 2.01], ["O", 0.0, 1.36, -1.98], ["Si", 0.0, 0.11, -3.01], ["Si", 0.0, 0.1, 3.03], ["Zr", 0.0, -3.22, -1.49], ["Si", 0.0, -3.28, 1.52], ["Zr", 3.31, 0.09, 1.5], ["Zr", -3.31, 0.09, 1.5], ["Si", -3.35, 0.1, -1.5], ["Si", 3.35, 0.1, -1.5]], "-1": [["O", 0.0, 2.18, 0.4], ["O", 0.0, -2.18, 0.4], ["O", 2.18, 0.0, -0.4], ["O", -2.18, 0.0, -0.41], ["O", -1.27, 0.0, 2.02], ["O", 0.0, 1.26, -2.02], ["O", 1.27, 0.0, 2.02], ["O", 0.0, -1.27, -2.02], ["Si", 0.0, 0.0, 3.02], ["Si", 0.0, 0.0, -3.02], ["Zr", 0.0, 3.3, -1.49], ["Zr", 3.3, 0.0, 1.49], ["Zr", -3.3, 0.0, 1.49], ["Zr", 0.0, -3.3, -1.49], ["Si", 0.0, 3.35, 1.5], ["Si", 0.0, -3.35, 1.5]]}}}, "notes": {"on all the methods": ["Charges from +1 to −1 were calculated, in a supercell of 96 atoms whose images lie 11.1 Å apart. There, at one mean-value k-point, away from Γ, VASP relaxed 28 defect structures with PBEsol, and then, with r²SCAN, the best at each charge that the defect held. A relaxation stops, often at its first step in the second functional, once it is predicted to gain under 4 meV more in the first or 8 meV in the second (16 after its first step), and that gain is counted. One that runs out of steps may have up to 50 meV left. The size correction (after Kumagai and Oba) uses a static permittivity of 11.9 to 12.6 by axis. Of the structures in PBEsol, 16 began from random distortions, at charges of +1 and −1, and twelve of these came to no usable end. Where PBEsol left other forms near the best there, the lowest few were relaxed in r²SCAN too. That stage found no clearly lower state that is counted.", "Only the nearest neighbours are listed, so longer bonds may be left out.", "Every value leaves out spin–orbit coupling, which in r²SCAN hardly changes the host's gap.", "The host was relaxed with its symmetry kept. On a coarser k-mesh that both codes took, VASP's gap with the supercell's PAW files differs from our DFT code's in HSE06 by +0.007 eV (+0.1%), and in DD-RSH-CAM by +0.024 eV (+0.3%).", "DD-RSH-CAM's share of exact exchange comes from the electronic permittivity in r²SCAN, and wasn't made self-consistent. Fitted to the screening in the random-phase approximation on r²SCAN's bands, its inverse range is 1.47 Å⁻¹.", "The search can still miss a lower structure. In 91 settled defects of a random sample, twelve further random starting structures at each charge that they held lowered the least energy at some Fermi level by over 0.1 eV in 11, in r²SCAN's first supercell. The median of those falls was 0.4 eV (17% of the gap), and the largest 1.9 eV. Counting unstable charges too, 27 of 424 states fell by over 0.1 eV. This record's values include no such further random structures.", "To scale any error here, 0.1 eV is 1.6% of this crystal's gap in HSE06. The tests and other runs of ours that the methods' notes cite mostly used earlier builds of the programs."], "on r²SCAN": ["Aligned by the mean electrostatic potential, HSE06's valence-band top lies 0.82 eV below r²SCAN's, and its conduction-band bottom 0.40 eV above r²SCAN's, whose gap is 5.23 eV with the supercell's settings. Unless it is said below, a deep level stays put while those edges move, so its depth changes by that edge's shift.", "With r²SCAN, VASP also relaxed the states that are stable or nearly so in a larger supercell, of 252 atoms whose images lie 14.5 Å apart, and corrected them likewise. That changed their energies by −0.01 eV at +1, −0.03 eV at 0 with the hole trapped and 0.00 eV at −1. The results include those changes, while the structures and the relaxation that follows a capture are the first cell's. Any other charge takes the change of the nearest one that was repeated without a trapped carrier. Counting from the valence-band top, the first cell alone gave (0/−1) at 0.78 eV.", "At the level (0/−1) the hole is localised on a single O (one with 1 Si, 1 Y and 1 Zr neighbours). Its energy is taken from the orbital that it empties, in the distorted cell with that orbital filled, since r²SCAN would spread it out, and moves with the valence-band top from r²SCAN to HSE06. It isn't known whether the defect can turn positive, since no starting structure put a second hole into the first one's distortion.", "At a charge of −1, it has 8 O at 2.22 to 2.38 Å, where Zr had 8 O at 2.14 to 2.27 Å. At a charge of 0 the defect has the localised hole. 72% of its orbital is on one O. The O's bond to Si, of 1.61 Å, lengthens by 0.07 Å, its bond to Zr, of 2.20 Å, lengthens by 0.17 Å, and its bond to Y, of 2.22 Å, lengthens by 0.10 Å.", "At a charge of +1 it or the atoms near it can rearrange, but the best such structure that was found misses being stable by 0.22 eV where it comes nearest: it has 8 O at 2.14 to 2.49 Å, where Zr had 8 O at 2.14 to 2.27 Å, and 2 O atoms have moved 0.7 to 0.9 Å off their sites, and two O have formed a bond of 1.51 Å.", "At a charge of 0 the defect can capture an electron from the conduction-band bottom, which frees 5.64 eV. The atoms then move, by 1.7 amu^½ Å in mass-weighted distance, and give 1.05 eV to phonons, so the emission peaks at 4.59 eV. Of that relaxation, 0.32 eV is the correction for the cell's size, mostly for the ions' polarisation beyond it. The motion and its forces are only those within the cell. By the forces that set off that motion, the phonons' mean energy is 75 meV, and so the Huang–Rhys factor is 14. That makes the band 0.66 eV wide at half its height in the cold, and 0.70 eV at 300 K. The two states' parabolas cross 5.0 eV up, which is the classical barrier to capture without light. Any error in HSE06's gap passes into these energies. Stiff modes rule the phonons' mean energy, so the Huang–Rhys factor is a lower bound. The electron is taken from its band's edge, though by this method it first traps itself in this crystal, by 0.57 eV, which would lower the zero-phonon line by as much. In our tests of an earlier version of this method in GaN, emission peaks were 0.15 to 0.9 eV too low, or 4 to 26% of its gap.", "By this method a hole also traps itself in the perfect crystal, by 0.32 eV, so no more than the rest of its depth binds it to the defect.", "O₂ is taken as no richer than at 1000 K and 1 bar, and all else is at 0 K. With the Fermi level less than 3.52 eV below the conduction-band bottom its energy is below zero, so it would form until it had pushed the Fermi level back.", "Where Y has a partly filled d shell, its levels are less sure, since r²SCAN misplaces such a shell. HSE06 often makes so wide a gap too narrow, by a few tenths of an eV or, in the widest, by over 2 eV, so levels may lie further from one edge or both than is given, and one just inside the true gap may be missed. The edges' error also passes into the formation energies of charged states, and of those with a shallow or localised carrier.", "The chemical potentials rest on energies at 0 K in r²SCAN, by our DFT code, of the elements, the host and any competing phases, each relaxed within its symmetry and searched for lower magnetic states in small cells. Those phases were picked from lists of known and predicted crystals by earlier calculations and learned potentials' estimates, so one may have been missed. Unmeasured cells that seem to be only the host with a little of the guest weren't counted.", "The formation energy depends only on the difference between the two chemical potentials, and other pairs may give the same."], "on HSE06": ["Our DFT code then relaxed the perfect cell and three of the defect's structures in HSE06, on the same lattice. The perfect cell's atoms moved by up to 0.01 Å, which gained 0.02 eV, and the defect's structures were given the same moves beforehand. The valence-band top and the gap of 6.46 eV are HSE06's by our DFT code for the crystal's own cell, whose atoms were relaxed likewise, but on a k-mesh and with its symmetry kept. That widened the gap by 0.01 eV.", "At each structure's end our DFT code searched for a lower electronic state, with the net spin free. The atoms were held in that search, so it can miss a state that is lower only once they have moved. For the states that count it found none more than 0.03 eV lower.", "With r²SCAN, VASP also relaxed the states that are stable or nearly so in a larger supercell, of 252 atoms whose images lie 14.5 Å apart, and corrected them likewise. That changed their energies by −0.01 eV at +1, −0.03 eV at 0 and 0.00 eV at −1. HSE06 wasn't run in that cell, and its energies at those charges are given the same changes. Any other charge takes the change of the nearest one that was repeated without a trapped carrier. Where its own hole is spread and not trapped, that state takes the change of the one without it.", "As the Fermi level rises through the gap, the defect's charge goes from +1 to −1. (+1/−1) lies 0.40 eV above the valence-band top and 6.05 eV below the conduction-band bottom. It takes more than one electron at once (negative U), and there the charge 0 lies 0.12 eV higher.", "Counting from the valence-band top, the study from r²SCAN's energies, in HSE06's gap of 6.45 eV on r²SCAN's structure, has (0/−1) at 0.81 eV. That study's energy at a charge of 0 isn't plain r²SCAN's, whose self-interaction tends to spread a carrier. The trapped hole's energy is taken from its orbital, as calculated in the same structure without that carrier.", "At a charge of −1, it has 8 O at 2.23 to 2.38 Å, where Zr had 8 O at 2.14 to 2.27 Å. At a charge of +1, it has 8 O at 2.14 to 2.48 Å, where Zr had 8 O at 2.14 to 2.27 Å, and 2 O atoms have moved 0.7 to 0.9 Å off their sites, and two O have formed a bond of 1.45 Å.", "The defect's own relaxation in HSE06 gained 0.05 eV at +1, 0.00 eV at 0 and 0.00 eV at −1. With self-interaction taken out, the study in r²SCAN traps a hole 0.81 eV from the valence-band top, at a charge of 0. Methods can differ by half an eV or more on such a carrier, even on one structure.", "The following capture's numbers are only for information, and aren't settled, since one of its two states isn't counted as stable. At a charge of 0 the defect can capture an electron from the conduction-band bottom, which frees 6.17 eV. Of that relaxation, 0.33 eV is the correction for the cell's size, mostly for the ions' polarisation beyond it. The motion and its forces are only those within the cell. By the forces that set off that motion, the phonons' mean energy is 76 meV, and so the Huang–Rhys factor is 14. That makes the band 0.67 eV wide at half its height in the cold, and 0.71 eV at 300 K. The two states' parabolas cross 6.0 eV up, which is the classical barrier to capture without light. Any error in HSE06's gap passes into these energies. This capture is at the level (0/−1), 0.28 eV above the valence-band top and 6.17 eV below the conduction-band bottom. That isn't among the levels above, since the state at a charge of 0 misses being stable by 0.12 eV where it comes nearest. In that state, with one unpaired electron and 66% of the atoms' spin on one O, it has 8 O at 2.17 to 2.40 Å, where Zr had 8 O at 2.14 to 2.27 Å.", "No starting structure put a second hole into the first one's distortion, so a state with two may lie lower than any here, which would deepen its level or add one.", "HSE06 often makes so wide a gap too narrow, by a few tenths of an eV or, in the widest, by over 2 eV, so levels may lie further from one edge or both than is given, and one just inside the true gap may be missed.", "This Y has no valence electron left to give once the defect's charge is −1, so at +1 the further holes are on the host's atoms."], "on DD-RSH-CAM": ["Our DFT code then relaxed the perfect cell and three of the defect's structures in DD-RSH-CAM, on the same lattice. The perfect cell's atoms moved by up to 0.01 Å, which gained 0.13 eV, and the defect's structures were given the same moves beforehand. The valence-band top and the gap of 8.00 eV are DD-RSH-CAM's by our DFT code for the crystal's own cell, whose atoms were relaxed likewise, but on a k-mesh and with its symmetry kept. That narrowed the gap by 0.01 eV. DD-RSH-CAM's share of exact exchange falls from 100% at short range to 26% at long range, which is the inverse of the crystal's electronic permittivity, and is half way between at 0.3 Å. Where a band edge is made of d levels whose shell isn't full, DD-RSH-CAM's gap can be far too wide: by 1 to 3 eV in the monoxides from MnO to NiO (Liu et al., 2020, J. Phys.: Condens. Matter 32, 015502). In our tests it is 0.7 eV too wide in TiO₂, whose shell is empty, and in LiCoO₂, whose cobalt has no moment, it is 6.5 eV where HSE06 gives 4.2.", "At each structure's end our DFT code searched for a lower electronic state, with the net spin free. The atoms were held in that search, so it can miss a state that is lower only once they have moved. For the states that count it found none more than 0.03 eV lower.", "With r²SCAN, VASP also relaxed the states that are stable or nearly so in a larger supercell, of 252 atoms whose images lie 14.5 Å apart, and corrected them likewise. That changed their energies by −0.01 eV at +1, −0.03 eV at 0 and 0.00 eV at −1. DD-RSH-CAM wasn't run in that cell, and its energies at those charges are given the same changes. Any other charge takes the change of the nearest one that was repeated without a trapped carrier. Where its own hole is spread and not trapped, that state takes the change of the one without it.", "As the Fermi level rises through the gap, the defect's charge goes from +1 to 0, then −1. (+1/0) lies 1.38 eV above the valence-band top and 6.62 eV below the conduction-band bottom. (0/−1) lies 1.44 eV above the valence-band top and 6.56 eV below the conduction-band bottom.", "Counting from the valence-band top, the study from r²SCAN's energies, in HSE06's gap of 6.4 eV, has (0/−1) at 0.81 eV. That puts (0/−1) 5.64 eV below HSE06's conduction-band bottom. That study's energy at a charge of 0 isn't plain r²SCAN's, whose self-interaction tends to spread a carrier. The trapped hole's energy is taken from its orbital, as calculated in the same structure without that carrier.", "At a charge of −1, it has 8 O at 2.24 to 2.38 Å, where Zr had 8 O at 2.15 to 2.26 Å. At a charge of 0, with one unpaired electron and 84% of the atoms' spin on one O, it has 8 O at 2.16 to 2.40 Å, where Zr had 8 O at 2.15 to 2.26 Å. At a charge of +1, it has 8 O at 2.14 to 2.48 Å, where Zr had 8 O at 2.15 to 2.26 Å, and one O atom has moved 0.9 Å off its site, and two O have formed a bond of 1.43 Å.", "The defect's own relaxation in DD-RSH-CAM gained 0.14 eV at +1, 0.05 eV at 0 and 0.01 eV at −1. With self-interaction taken out, the study in r²SCAN traps a hole 0.81 eV from the valence-band top, at a charge of 0. Methods can differ by half an eV or more on such a carrier, even on one structure.", "At a charge of 0 the defect can capture an electron from the conduction-band bottom, which frees 6.56 eV. The atoms then move, by 2.0 amu^½ Å in mass-weighted distance, and give 1.44 eV to phonons, so the emission peaks at 5.12 eV. Of that relaxation, 0.35 eV is the correction for the cell's size, mostly for the ions' polarisation beyond it. The motion and its forces are only those within the cell. By the forces that set off that motion, the phonons' mean energy is 78 meV, and so the Huang–Rhys factor is 19. That makes the band 0.79 eV wide at half its height in the cold, and 0.83 eV at 300 K. The two states' parabolas cross 4.5 eV up, which is the classical barrier to capture without light. Any error in DD-RSH-CAM's gap passes into these energies. Stiff modes rule the phonons' mean energy, so the Huang–Rhys factor is a lower bound. This hybrid's light, as it's calculated here, wasn't checked against measurement.", "No starting structure put a second hole into the first one's distortion, so a state with two may lie lower than any here, which would deepen its level or add one.", "The charge 0 is stable by only 0.03 eV, which is within this method's error, so it may not be stable at all. In the study in r²SCAN, the last hole at a charge of +1 is bound hardly more deeply, if at all, than one that traps itself in the perfect crystal, which gains 0.32 eV with its self-interaction avoided. So it may belong or pass to the host, and that charge may not be stable.", "The search can miss holes that are trapped on separate anions, and the hybrid was given a further start for them only where its notes say so, on one choice of atoms. So a state with several holes may lie lower than any here, by some tenths of an eV or more, which would move or add levels on the valence band's side.", "This Y has no valence electron left to give once the defect's charge is −1, so at +1 the further holes are on the host's atoms."]}, "run_times": ["HSE06 single point, with a search for lower states, in our DFT code, 2 runs (96 atoms): 349 to 1,209 s each on 8 vCPUs (Intel Xeon).", "HSE06 relaxation, with a search for lower states, in our DFT code, 4 runs (96 atoms): 445 to 1,997 s each on 8 vCPUs (AMD EPYC, Intel Xeon).", "HSE06 band edges of the host in our DFT code (12 atoms): 14 s on 16 vCPUs (AMD EPYC).", "HSE06 relaxation of the host's own cell in our DFT code (12 atoms): 37 s on 8 vCPUs (Intel Xeon).", "HSE06 band edges of the host in our DFT code (12 atoms): 145 s on 8 vCPUs (Intel Xeon).", "DD-RSH-CAM single point, with a search for lower states, in our DFT code, 2 runs (96 atoms): 271 to 566 s each on 8 vCPUs (AMD EPYC).", "DD-RSH-CAM relaxation, with a search for lower states, in our DFT code, 4 runs (96 atoms): 405 to 2,922 s each on 8 vCPUs (AMD EPYC, Intel Xeon).", "DD-RSH-CAM band edges of the host in our DFT code (12 atoms): 18 s on 16 vCPUs (AMD EPYC).", "DD-RSH-CAM relaxation of the host's own cell in our DFT code (12 atoms): 68 s on 8 vCPUs (AMD EPYC).", "DD-RSH-CAM band edges of the host in our DFT code (12 atoms): 216 s on 8 vCPUs (Intel Xeon).", "HSE06 single point of a reference in our DFT code, 2 runs (2 atoms): 32 to 41 s each on 8 vCPUs (AMD EPYC).", "r²SCAN single point, with a search for lower states, in our DFT code, 3 runs (96 atoms): 73 to 119 s each on 8 vCPUs (Intel Xeon).", "r²SCAN single point of a reference in our DFT code, 2 runs (2 atoms): 8 to 11 s each on 8 vCPUs (AMD EPYC, Intel Xeon)."]}